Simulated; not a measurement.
{"formula": "Nb2O5", "space_group": "C2/c", "property": "Bader charges", "method": {"name": "r²SCAN, with Bader's analysis of the density", "program": "our DFT code", "known_error": "In our tests on over 100 crystals, our DFT code's and VASP's mean charges of an element differed by 0.01 e in the median, and by about 0.3 e at most, in perchlorates, where our DFT code's match a calculation with all the electrons."}, "notes": ["Sites are numbered by element in the order of the structure's list, and are given only where an element's atoms differ by 0.05 e or more.", "A Bader charge is not an oxidation state: in a salt it's usually smaller, and in an alloy it also counts how the atoms share the space.", "Our own script averages the atoms' charges, and gives any maximum of the density on a bond between two like atoms of a non-metal or metalloid to those atoms.", "The remaining notes are on the crystal's structure and ground state.", "In a wide-gap oxide of Ti, V, Nb, Ta, Mo or W, the gap in r²SCAN is typically 0 to 15% below the measured edge of absorption, by our tests."], "structure": {"cell": {"a": 12.795, "b": 4.893, "c": 5.578, "beta": 104.56}, "sites": [["Nb", "8f", 0.1403, 0.2423, 0.251], ["O", "4e", 0, 0.1057, 0.25], ["O", "8f", 0.1099, 0.4453, 0.9733], ["O", "8f", 0.2055, 0.07, 0.628]], "relaxed_in": "r²SCAN", "starting_structure": "a measured one from the Crystallography Open Database"}, "values": {"mean_charges_e": {"Nb": 2.88, "O": -1.15}, "charges_of_unlike_sites_e": {"O1": -1.13, "O2": -1.08, "O3": -1.24}, "mean_basin_volumes_Å3": {"Nb": 9.2, "O": 13.2}}, "ground_state": {"method": "r²SCAN", "program": "our DFT code", "energy_above_hull_meV_per_atom": 0, "magnetic_order": "none"}, "run_times": {"this_property": ["Our DFT code, r²SCAN single point with Bader charges (14 atoms, 240 k-points): 11 s on 4 vCPUs (AMD EPYC)."]}}